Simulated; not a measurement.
{"material": "amorphous Sn₄₈In₃₈Ge₁₄ oxide", "family": "amorphous oxide semiconductors", "design": {"base": "Sn", "second": "In", "second_percent": 38, "third": "Ge", "third_percent": 14, "fourth": null, "fourth_percent": 0}, "nominal_atomic_percent": {"Ge": 4.98, "In": 13.52, "O": 64.41, "Sn": 17.08}, "method": "One cell of this glass, which learned potentials quenched from the melt and DFT then relaxed. One cell's values scatter about the glass's. Springs kept the hot anions from pairing. So fast a quench leaves more disorder than a real glass has, and the composition may really crystallise or unmix. VASP then calculated the cells in r²SCAN+rVV10 at one k-point, without spin. A cell counts as relaxed if no force is over 0.15 eV/Å. A learned potential proposes how the ions follow a strain or a field, and directions in which it slides are pinned. That can leave one cell's modulus a fifth too high. The moduli are Voigt's averages, an upper bound. Neighbours are counted within 1.32 times the cation's usual distance to its three nearest anions, and their means are over the cations. The mean bond length averages each kind of bond's median. The formation energy is from the elements' crystals and molecules, whose runs had their own cutoff and k-meshes, with no correction. The electrons' responses are plain r²SCAN's. ε∞ is from our DFT code, by perturbation theory on a 3×3×3 mesh, with the cells as VASP had relaxed them. The ions' part of κ is VASP's, with Born charges from a finite field at one k-point. The spectrum is VASP's, of independent electrons on a 3×3×3 mesh, with the empty bands raised by HSE06's shift. Tauc's line is fitted where α is 30,000 to 200,000 per cm, and no gap is given where it ends well below the cells' lowest transitions. The index is at 633 nm, from our DFT code's ε∞, with that spectrum's dispersion.", "check_against_measurements": {"summary": "Against measurements on dense films and bulk glasses of oxides and oxynitrides, this method's mean error, and its root-mean-square error in a change, were: density 1% low and 5% (45 cases); Young's modulus 18% low and 21% (29 cases); index 1% high and 3% (34 cases); dielectric constant κ 3% low and 37% (76 cases); Tauc gap 13% low and 23% (31 cases, and 1 with no value). Over amorphous materials of all sorts, they were 1% high and 2% for 50 bond lengths, and 1% high and 13% for 53 coordination numbers. No formation energy or thermal conductivity was compared. Those cases had ε∞ from VASP's finite field at one k-point, so the index and κ with our DFT code's ε∞ haven't been compared with measurements.", "properties": {"density": {"bar": "met", "least_change_taken_as_resolved": "12%"}, "Young's modulus": {"bar": "missed, with an error in a change of 21% (23% among films), against a bar of 11% and 64% for predicting no change", "least_change_taken_as_resolved": "26%"}, "refractive index": {"bar": "missed, with an error in a change of 4.1% among films, against a bar of 3.5% and 19% for predicting no change", "least_change_taken_as_resolved": "7%"}, "dielectric constant κ": {"bar": "missed, with an error in a change of 37% (45% among films), against a bar of 15% and 90% for predicting no change", "least_change_taken_as_resolved": "57%"}, "mean bond length": {"bar": "missed, with an error in a change of 2.7% among films, against a bar of 2% and 22% for predicting no change", "least_change_taken_as_resolved": "4%"}, "mean coordination number": {"bar": "missed, with an error in a change of 13% (15% among films), against a bar of 10% and 69% for predicting no change", "least_change_taken_as_resolved": "17%"}}}, "atoms_in_the_cell": {"Ge": 5, "In": 14, "O": 67, "Sn": 18}, "density_g_per_cm3": 6.273, "youngs_modulus_gpa": 107.265, "mean_coordination": 5.649, "mean_bond_length_angstrom": 2.07, "formation_energy_ev_per_atom": -1.761, "static_dielectric_constant": 13.684, "refractive_index": 2.073, "bulk_modulus_gpa": 101.437, "shear_modulus_gpa": 40.515, "electronic_dielectric_constant": 4.1, "hse06_gap_between_levels_at_gamma_ev": 2.562, "failures": [], "structure_from_the_learned_potential": {"cubic_cell_side_angstrom": 11.126, "positions_angstrom": {"Ge": [[4.444, 0.936, 3.271], [2.754, 6.904, 8.847], [0.492, 4.73, 9.105], [6.842, 11.076, 7.812], [2.83, 10.727, 5.37]], "In": [[7.324, 10.848, 4.284], [0.948, 4.635, 5.009], [3.453, 6.515, 5.952], [10.959, 4.414, 1.422], [8.486, 8.797, 6.601], [0.1, 1.651, 10.304], [7.574, 5.663, 0.665], [0.61, 1.651, 6.821], [7.395, 8.604, 1.763], [3.469, 2.783, 0.308], [1.595, 9.748, 10.516], [10.591, 7.363, 0.077], [9.295, 3.159, 4.461], [6.602, 6.341, 4.011]], "O": [[10.514, 2.485, 2.156], [7.793, 2.049, 1.754], [8.437, 6.934, 2.632], [10.306, 1.556, 8.231], [4.315, 6.65, 7.968], [5.737, 8.817, 0.381], [7.444, 1.52, 7.522], [2.327, 6.203, 3.863], [10.701, 9.108, 9.697], [6.109, 6.655, 1.88], [6.429, 3.962, 0.942], [5.211, 4.671, 3.802], [4.293, 2.598, 2.415], [5.369, 11.076, 8.771], [2.727, 1.72, 6.952], [3.608, 7.907, 2.085], [6.038, 1.496, 3.899], [5.282, 1.631, 0.058], [3.139, 7.363, 10.531], [8.977, 9.484, 4.639], [0.861, 8.845, 1.069], [7.326, 0.118, 10.731], [3.682, 4.942, 1.025], [8.063, 10.48, 2.244], [10.681, 9.267, 6.546], [10.654, 5.996, 5.811], [1.696, 3.729, 2.978], [6.018, 6.156, 10.364], [1.772, 6.83, 7.161], [2.768, 1.046, 3.98], [4.87, 7.354, 4.795], [3.486, 10.623, 10.389], [10.43, 4.874, 3.508], [9.428, 7.424, 7.89], [1.994, 8.604, 8.79], [8.692, 8.358, 0.14], [0.943, 3.726, 7.637], [2.534, 9.242, 4.26], [0.076, 8.093, 3.757], [3.265, 2.394, 9.397], [9.058, 2.354, 10.304], [8.219, 6.869, 5.35], [1.072, 0.006, 5.564], [7.123, 6.07, 7.472], [8.901, 1.169, 4.131], [4.946, 3.885, 7.535], [3.27, 10.266, 6.992], [6.859, 10.171, 6.279], [6.442, 8.952, 3.589], [4.62, 10.75, 2.076], [1.79, 1.661, 0.989], [9.526, 5.509, 0.333], [7.098, 3.695, 9.356], [8.105, 9.956, 8.467], [0.028, 0.012, 3.001], [7.735, 4.348, 3.718], [0.241, 2.6, 4.932], [9.817, 4.637, 8.643], [0.407, 6.504, 9.448], [2.868, 4.49, 5.787], [1.331, 0.315, 9.217], [8.806, 3.715, 6.44], [0.558, 3.708, 10.579], [10.168, 0.14, 0.283], [0.731, 6.279, 1.446], [2.446, 5.085, 9.109], [4.567, 10.749, 4.678]], "Sn": [[3.301, 0.458, 8.549], [5.842, 5.222, 8.611], [0.239, 8.054, 7.948], [6.384, 3.202, 2.822], [9.361, 0.795, 2.105], [3.028, 3.611, 7.703], [1.651, 7.677, 2.521], [1.153, 1.757, 2.941], [8.736, 2.827, 8.326], [10.895, 9.932, 4.632], [9.774, 6.695, 4.051], [4.641, 6.925, 0.529], [8.969, 10.073, 10.273], [4.481, 8.979, 3.58], [7.165, 2.336, 10.965], [8.994, 5.658, 7.034], [3.435, 4.664, 2.98], [5.338, 10.722, 11.083]]}}, "structure_relaxed_by_dft": {"cubic_cell_side_angstrom": 11.109, "positions_angstrom": {"Ge": [[4.439, 0.943, 3.268], [2.742, 6.903, 8.846], [0.524, 4.717, 9.089], [6.822, 11.055, 7.801], [2.824, 10.719, 5.363]], "In": [[7.305, 10.835, 4.286], [0.945, 4.623, 5.016], [3.432, 6.522, 5.946], [10.961, 4.412, 1.425], [8.453, 8.767, 6.594], [0.091, 1.648, 10.292], [7.578, 5.662, 0.668], [0.608, 1.638, 6.817], [7.389, 8.594, 1.766], [3.445, 2.781, 0.292], [1.585, 9.746, 10.512], [10.577, 7.351, 0.083], [9.284, 3.156, 4.454], [6.585, 6.329, 4.012]], "O": [[10.495, 2.482, 2.144], [7.781, 2.049, 1.75], [8.46, 6.933, 2.595], [10.274, 1.538, 8.215], [4.31, 6.655, 7.961], [5.726, 8.802, 0.379], [7.424, 1.52, 7.512], [2.314, 6.197, 3.864], [10.685, 9.103, 9.684], [6.104, 6.642, 1.892], [6.422, 3.965, 0.938], [5.199, 4.66, 3.811], [4.278, 2.598, 2.41], [5.349, 11.054, 8.76], [2.744, 1.69, 6.914], [3.609, 7.892, 2.086], [6.033, 1.504, 3.898], [5.267, 1.635, 0.071], [3.119, 7.353, 10.533], [8.949, 9.463, 4.629], [0.854, 8.851, 1.086], [7.306, 0.119, 10.7], [3.68, 4.947, 1.025], [8.027, 10.476, 2.24], [10.65, 9.242, 6.532], [10.638, 5.986, 5.809], [1.689, 3.723, 2.96], [6.015, 6.154, 10.352], [1.754, 6.821, 7.147], [2.759, 1.039, 3.973], [4.855, 7.341, 4.79], [3.47, 10.615, 10.391], [10.412, 4.862, 3.507], [9.414, 7.41, 7.895], [1.997, 8.612, 8.777], [8.672, 8.339, 0.131], [0.958, 3.698, 7.614], [2.53, 9.224, 4.248], [0.076, 8.09, 3.758], [3.271, 2.379, 9.362], [9.045, 2.354, 10.295], [8.204, 6.853, 5.335], [1.058, 11.106, 5.562], [7.12, 6.073, 7.458], [8.894, 1.161, 4.141], [4.956, 3.896, 7.502], [3.263, 10.22, 6.98], [6.832, 10.149, 6.268], [6.44, 8.924, 3.597], [4.617, 10.734, 2.072], [1.785, 1.637, 0.986], [9.526, 5.485, 0.315], [7.084, 3.695, 9.336], [8.097, 9.939, 8.446], [0.025, 0.006, 2.997], [7.728, 4.353, 3.7], [0.251, 2.585, 4.92], [9.83, 4.618, 8.62], [0.426, 6.497, 9.44], [2.877, 4.479, 5.764], [1.321, 0.321, 9.184], [8.781, 3.714, 6.426], [0.582, 3.698, 10.569], [10.146, 0.135, 0.286], [0.737, 6.281, 1.455], [2.46, 5.064, 9.082], [4.567, 10.734, 4.671]], "Sn": [[3.293, 0.434, 8.53], [5.832, 5.233, 8.594], [0.238, 8.053, 7.944], [6.373, 3.203, 2.816], [9.344, 0.792, 2.107], [3.045, 3.586, 7.664], [1.653, 7.686, 2.528], [1.146, 1.75, 2.938], [8.721, 2.824, 8.311], [10.861, 9.918, 4.627], [9.761, 6.686, 4.042], [4.637, 6.923, 0.532], [8.951, 10.057, 10.253], [4.48, 8.966, 3.576], [7.15, 2.337, 10.946], [8.992, 5.649, 7.03], [3.425, 4.659, 2.982], [5.322, 10.71, 11.081]]}}, "run_times": ["r²SCAN response to a field in our DFT code, 4 runs (101 to 104 atoms): 29 to 33 s each on one H100."]}